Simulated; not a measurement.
{"formula": "Cs2BO2(OH)", "space_group": "Pnma", "property": "spin–orbit splittings at the band edges", "method": {"name": "r²SCAN with spin–orbit coupling", "program": "dft", "known_error": "In our tests on 11 semiconductors with no atom heavier than tellurium, r²SCAN's split-off energies were typically 5% under the measured ones (in Carrier and Wei, arXiv:cond-mat/0403409), while its gaps are usually too narrow, and its spin splittings have had only one test against measurement (Sakano et al., arXiv:1205.3005)."}, "notes": ["The bands, and so the gap, were made self-consistent with spin–orbit coupling, with no atom moved.", "The crystal has an inversion, which with time reversal keeps every level twofold, so no band's spins are split.", "The remaining notes are on the crystal's structure and ground state.", "The gap in r²SCAN is typically 20 to 30% too narrow, by our tests."], "structure": {"cell": {"a": 9.633, "b": 4.716, "c": 11.539}, "sites": [["Cs", "4c", 0.0707, 0.25, 0.1173], ["Cs", "4c", 0.1648, 0.25, 0.441], ["H", "4c", 0.4418, 0.25, 0.769], ["B", "4c", 0.1556, 0.25, 0.7575], ["O", "4c", 0.0295, 0.25, 0.6859], ["O", "4c", 0.1405, 0.25, 0.874], ["O", "4c", 0.2762, 0.25, 0.6972]], "relaxed_in": "r²SCAN", "starting_structure": "a guess, made by putting other elements into another crystal's structure, and relaxing or resizing it with learned potentials"}, "values": {"r²SCAN_gap_without_the_coupling_eV": 3.74, "r²SCAN_gap_with_the_coupling_eV": 3.74, "valence_top_at": "Γ", "conduction_bottom_at": "Γ", "valence_spin_splitting_meV": 0, "valence_spin_splitting_coefficient_α_eV_Å": 0, "conduction_spin_splitting_meV": 0, "conduction_spin_splitting_coefficient_α_eV_Å": 0}, "ground_state": {"method": "r²SCAN", "program": "dft", "energy_above_hull_meV_per_atom": 0, "magnetic_order": "none"}, "notes_on_the_results": {"notes": ["Without the coupling, neither edge is a threefold level that lies clear of the other bands, so no split-off energy is given."]}, "run_times": {"this_property": ["r²SCAN+SOC single point with band energies (28 atoms, 16 k-points, with a search for the band edges over many further k-points): 43 s on 16 vCPUs (Intel Xeon)."]}}